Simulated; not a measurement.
{"formula": "CdZn3O4", "space_group": "Pmn2_1", "property": "point defect", "of": {"defect": "Cd vacancy"}, "method": {"name": "r²SCAN supercell at one k-point, searched from several starting structures in PBEsol, corrected for its size, and set against HSE06's band edges", "program": "VASP 6.6.1, with our DFT code for the band edges and the permittivity, and pydefect 0.10.1 for the correction", "known_error": "This sort of defect wasn't checked systematically, but donors' levels deeper than 0.1 eV were 0.4 eV from measured ones on average, and anion vacancies' 0.6 eV, and localised holes were up to 0.8 eV too deep; formation energies were 0.5 eV off for Schottky and Frenkel pairs, nearly all in halides, and a like calculation of neutral oxygen vacancies was 0.8 eV off."}, "notes": ["Charges from +4 to −2 were calculated, in a supercell of 64 atoms whose images lie 10.3 Å apart. There, at one mean-value k-point, away from Γ, VASP relaxed 22 defect structures with PBEsol, and then, with r²SCAN, the best at each charge that the defect held. A relaxation stops, often at its first step in the second functional, once it is predicted to gain under 4 meV more in the first or 8 meV in the second, and that gain is counted. One that runs out of steps may have up to 50 meV left. The size correction (after Kumagai and Oba) uses a static permittivity of 9.7 to 10.6 by axis.", "At a charge of 0 or above, the vacancy's holes can bond the anions around it in many ways. So further starting structures brought those anions together, or moved one towards the empty site. The most promising new structures, if any, were also relaxed in r²SCAN, and count where it finds them clearly lower. A still lower one isn't ruled out.", "O₂ is taken as no richer than at 1000 K and 1 bar, and all else is at 0 K.", "Only the nearest neighbours are listed, so longer bonds may be left out.", "The remaining notes are on the crystal's structure and ground state.", "The gap of an oxide of Zn, Cd, In or tetravalent Sn in r²SCAN is often half the real one."], "caution": "Some of these results are doubtful; see the notes after them.", "structure": {"cell": {"a": 6.657, "b": 5.757, "c": 5.338}, "sites": [["Cd", "2a", 0, 0.1637, 0], ["Zn", "2a", 0, 0.8226, 0.4986], ["Zn", "4b", 0.2486, 0.3361, 0.5005], ["O", "2a", 0, 0.1585, 0.583], ["O", "2a", 0, 0.8025, 0.129], ["O", "4b", 0.2325, 0.6545, 0.6319]], "relaxed_in": "r²SCAN", "starting_structure": "a calculated one from the Alexandria database"}, "values": {"host_band_gap_eV": 1.99, "stable_charges": null, "transition_levels": [{"charges": "0/-1", "above_valence_band_eV": null, "below_conduction_band_eV": null}, {"charges": "-1/-2", "above_valence_band_eV": 1.21, "below_conduction_band_eV": 0.77, "kind": "hole localised at the defect"}], "formation_energy_with_fermi_level_at_valence_band_top_eV": {"+2": 3.75, "+1": 4.07, "0": null, "-1": 4.82, "-2": 6.03}, "formation_energy_with_fermi_level_in_mid_gap_eV": 3.83, "growth_for_these_energies": {"favours_the_defect": "most", "chemical_potentials_from_elements_at_0_K_eV": {"Cd": -1.41}, "in_equilibrium_with": ["the phases into which the crystal would decompose, in its place", "O₂ gas at 1000 K and 1 bar", "solid CdO from the Materials Project"]}, "opposite_growth": {"chemical_potentials_from_elements_at_0_K_eV": {"Cd": 0.0}, "in_equilibrium_with": ["the phases into which the crystal would decompose, in its place", "elemental Cd"], "adds_to_formation_energy_eV": 1.41}, "unpaired_electrons": {"-1": 1, "-2": 0}, "capture_of_a_carrier": {"charge_before": -1, "captures": "electron", "zero_phonon_line_eV": 0.77, "relaxation_energy_eV": 0.45, "mean_phonon_energy_meV": 49, "huang_rhys_factor": 9.3, "classical_barrier_to_nonradiative_capture_eV": 0.06, "emission_peak_if_radiative_eV": null, "emission_width_at_300_K_eV": null}}, "ground_state": {"method": "r²SCAN", "program": "our DFT code", "energy_above_hull_meV_per_atom": 25, "magnetic_order": "none"}, "notes_on_the_results": {"notes": ["Aligned by the mean electrostatic potential, HSE06's valence-band top lies 0.86 eV below r²SCAN's, and its conduction-band bottom 0.34 eV above r²SCAN's, whose gap is 0.78 eV with the supercell's settings. Unless it is said below, a deep level stays put while those edges move, so its depth changes by that edge's shift.", "The level (0/−1) isn't given: a further hole may well be held like the one before it, but this method can't show how deeply. At the level (−1/−2) the hole is localised on a single O (one with 3 Zn neighbours). Its energy is taken from the orbital that it empties, in the distorted cell with that orbital filled, since r²SCAN would spread it out, and moves with the valence-band top from r²SCAN to HSE06.", "At a charge of −2, its 4 nearest O (at first 2.18 to 2.23 Å away) move by 0.1 to 0.3 Å outwards. At a charge of +1, with one unpaired electron and 91% of the atoms' spin on two O, one O atom nearby moves 1.2 Å, and then has 1 O at 1.35 Å, while one other O atom moves 1.1 Å. At a charge of +2, one O atom nearby moves 2.5 Å, into the empty site, and then has 2 O at 1.48 to 1.52 Å. At a charge of −1 the defect has the localised hole. 59% of its orbital is on one O, with 6% on another O nearby. The first O's 3 bonds to Zn, of 1.90 Å, lengthen by 0.06 Å.", "These energies put the crystal 25 meV per atom above its competing phases of other formulas, which is within the functional's error, so it is taken as level with them, which narrows the chemical potentials' range or fixes them.", "At a charge of −1 the defect can capture an electron from the conduction-band bottom, which frees 0.77 eV. The atoms then move, by 1.8 amu^½ Å in mass-weighted distance, and give 0.45 eV to phonons, so the emission peaks at 0.32 eV. Of that relaxation, 0.21 eV is the correction for the cell's size, mostly for the ions' polarisation beyond it. The motion and its forces are only those within the cell. By the forces that set off that motion, the phonons' mean energy is 49 meV, and so the Huang–Rhys factor is 9.3. That makes the band 0.35 eV wide at half its height in the cold, and 0.41 eV at 300 K. The two states' parabolas cross 0.06 eV up, which is the classical barrier to capture without light. Any error in HSE06's gap passes into these energies. Stiff modes rule the phonons' mean energy, so the Huang–Rhys factor is a lower bound. By these energies so much of what the capture frees goes to phonons that it would hardly give light, so its peak and width are only for information. In our tests in GaN, this method's emission peaks were 0.15 to 0.9 eV too low.", "These further numbers aren't settled. By r²SCAN's own states, at +4, +3, +2, +1, 0, −1 and −2, without the trapped one, the metastable (0/−1) lies 0.40 eV above the valence-band top, and (+1/−2) lies 0.66 eV above the valence-band top. A carrier in a wide orbital is counted from its band edge there, and moves with it from r²SCAN to HSE06. The energy of so spread a hole depends on the cell. At its one k-point, the perfect crystal's highest filled level lies 0.11 eV below the valence-band top.", "Whether a charge more positive than 0 is stable isn't known, since that turns on an energy that this method can't give.", "These numbers aren't settled, and are only for information. The charges that came out stable are +2, +1, −1 and −2. With the Fermi level at the valence-band top, the formation energy came out at 8.00 eV at a charge of +4 and 4.68 eV or less at 0. A bound isn't a run's energy, but that of the next charge with a weakly bound carrier added. Counted from the valence-band top, the runs put the level (+2/+1) at 0.32 eV and the level (+1/−1) at 0.38 eV.", "The remaining notes are on the crystal's structure and ground state.", "Learned potentials relaxed some other structures of this formula and put them higher, and DFT didn't calculate them, so one may still be lower."]}, "run_times": {"this_property": ["Our DFT code, r²SCAN single point (16 atoms, 48 k-points): 13 s on 4 vCPUs (Intel Xeon).", "Our DFT code, HSE06 single point (16 atoms, 90 k-points): 2.0 min on 16 vCPUs (Intel Xeon).", "Our DFT code, r²SCAN single point with band energies (16 atoms, 108 k-points, bands at 4 k-points): 26 s on 4 vCPUs (Intel Xeon).", "Our DFT code, r²SCAN DFPT Γ-point phonons, permittivity and Born charges with their ground state (16 atoms, 200 k-points, 990-point k-mesh for the density and further k-points of its own for the field's response): 4.9 min on 16 vCPUs (AMD EPYC).", "pydefect, finite-size charge corrections, 29 runs: 1 to 3 s each on 4 vCPUs (AMD EPYC), summing to 67 s.", "Its runs, timed or not, include those on the perfect crystal, and any on an element, but not those behind its hull of competing phases."]}}